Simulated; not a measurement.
{"material": "amorphous Ta₀.₆Ti₀.₄O₂.₃ on GaAs", "family": "amorphous insulators on silicon, germanium and other cubic channels", "design": {"channel": "GaAs", "host": "Ta", "guest": "Ti", "share": 0.4, "nitrogen": 0}, "what": "one cell of amorphous Ta₀.₆Ti₀.₄O₂.₃", "formula": "Ta18Ti12O69", "method": "Quenched from the melt with the learned potential PET-MAD, which also gave the vibrations, and relaxed with its cell in r²SCAN (our DFT code). The gap with vibrations is from one snapshot, so its difference from the gap at rest is noisy. A gap is at Γ. It passes over one filled level for every 20 anions, and up to as many empty ones that are spread over fewer than ten atoms. The optical permittivity is from r²SCAN in VASP.", "check_against_measurements": {"summary": "This method failed its check, against internal photoemission from one group on 12 channels and photoemission from seven groups on silicon. Between channels, a change in the insulator's conduction edge over the channel's valence edge was 0.68 eV off (root mean square), where 0.5 was allowed and predicting no change gives 0.70. A change of insulator was 0.69 eV off for electrons, against 0.64, and 0.87 for holes, against 0.92. Without silica, both were about twice as far off as predicting no change. Against internal photoemission, the conduction edges of insulators other than silica lay 0.5 eV too low on silicon, on average, and 0.5 eV too high on germanium. Barriers for holes were 0.7 eV too high on average, and Al₂O₃'s and HfO₂'s on silicon 0.9 to 2.3 eV too high. Nine of the alloy channels weren't compared, SiGe among them. The channel's gap, which the barrier for electrons subtracts, is unchecked, as are the density, the permittivity and the bonds.", "properties": {}}, "caveats": ["By our own rule, a cell is partly crystallised if its cations' strongest Bragg peak is over half a perfect crystal's. Glassy ones have 0.15 to 0.4 of it, and some lie between.", "The hybrid's gaps of these glasses can miss those of real films by about 2 eV either way. Silica's is 9.9 eV against a measured 8.9 (Afanas'ev and Stesmans, 2000)."], "quench_ps": 14.7, "partly_crystallised": false, "density_g_cm3": 5.703, "optical_permittivity_zz": 4.282, "gap_ev": {"r2scan": 3.619, "hse06": 4.776, "dielectric_dependent_pbe0": 5.385, "dielectric_dependent_pbe0_with_vibrations": 5.084}, "cations": {"Ta": {"anions_around": 5.833, "median_bond_angstrom": 1.975}, "Ti": {"anions_around": 5.25, "median_bond_angstrom": 1.905}}, "largest_force_left_ev_angstrom": 0.026, "structure_from_learned_potential": {"lattice_angstrom": [[11.282, 0.0, 0.0], [0.0, 11.282, 0.0], [0.0, 0.0, 11.282]], "sites_fractional": [["Ta", 0.2481, 0.4007, 0.2724], ["O", 0.2993, 0.7114, 0.1887], ["O", 0.0774, 0.3291, 0.836], ["O", 0.4099, 0.9074, 0.0715], ["Ta", 0.2405, 0.1736, 0.4746], ["Ti", 0.6606, 0.1296, 0.9978], ["Ti", 0.8004, 0.8831, 0.6115], ["Ta", 0.2242, 0.727, 0.8056], ["O", 0.9585, 0.9807, 0.9218], ["O", 0.1782, 0.8599, 0.6889], ["O", 0.0867, 0.7775, 0.0751], ["Ti", 0.8973, 0.2239, 0.4813], ["O", 0.0651, 0.7695, 0.8499], ["O", 0.8522, 0.7684, 0.9468], ["O", 0.3214, 0.4485, 0.0635], ["Ti", 0.6996, 0.4135, 0.4322], ["Ti", 0.3826, 0.5972, 0.0679], ["O", 0.2894, 0.6909, 0.9615], ["Ta", 0.0246, 0.4828, 0.7908], ["O", 0.9214, 0.377, 0.4253], ["O", 0.2072, 0.9657, 0.1775], ["O", 0.9012, 0.2136, 0.6697], ["O", 0.0521, 0.1087, 0.1071], ["O", 0.7278, 0.7636, 0.2845], ["O", 0.2224, 0.3422, 0.4233], ["Ta", 0.6224, 0.4959, 0.9164], ["O", 0.3504, 0.5515, 0.3587], ["O", 0.3237, 0.1732, 0.0554], ["Ti", 0.775, 0.5968, 0.687], ["Ta", 0.0725, 0.2279, 0.6989], ["Ta", 0.9181, 0.0241, 0.0753], ["O", 0.0657, 0.1837, 0.5178], ["O", 0.4167, 0.3616, 0.2485], ["O", 0.9073, 0.9079, 0.1921], ["Ta", 0.3204, 0.8756, 0.5855], ["Ta", 0.5726, 0.0863, 0.5303], ["O", 0.5546, 0.3465, 0.987], ["Ta", 0.4202, 0.9594, 0.9164], ["O", 0.4081, 0.1815, 0.5336], ["O", 0.3729, 0.2988, 0.8441], ["Ta", 0.9689, 0.5206, 0.51], ["O", 0.5163, 0.0983, 0.9215], ["O", 0.7205, 0.5137, 0.0477], ["O", 0.4819, 0.5742, 0.9375], ["O", 0.7339, 0.267, 0.5409], ["O", 0.7349, 0.2095, 0.8615], ["Ti", 0.4905, 0.4873, 0.318], ["O", 0.602, 0.1071, 0.3723], ["O", 0.5942, 0.1557, 0.1385], ["O", 0.6341, 0.4198, 0.7595], ["O", 0.5473, 0.4154, 0.4603], ["O", 0.7198, 0.9732, 0.9943], ["Ti", 0.3995, 0.3099, 0.0047], ["O", 0.7319, 0.8828, 0.7635], ["O", 0.7066, 0.3191, 0.2944], ["Ti", 0.0458, 0.9267, 0.7898], ["Ta", 0.2022, 0.6691, 0.351], ["O", 0.1023, 0.0847, 0.7674], ["O", 0.3628, 0.7588, 0.7075], ["O", 0.715, 0.0172, 0.5722], ["O", 0.0432, 0.4046, 0.628], ["O", 0.0746, 0.7662, 0.3182], ["O", 0.5251, 0.8476, 0.8682], ["O", 0.8752, 0.656, 0.1583], ["O", 0.9425, 0.9191, 0.6738], ["O", 0.172, 0.5733, 0.7663], ["Ti", 0.9653, 0.6876, 0.0214], ["O", 0.2424, 0.2453, 0.6525], ["Ta", 0.6975, 0.8232, 0.9121], ["Ta", 0.7475, 0.2951, 0.7238], ["O", 0.9439, 0.6032, 0.6714], ["Ta", 0.3981, 0.1945, 0.7169], ["O", 0.9033, 0.6312, 0.4053], ["Ta", 0.8937, 0.7845, 0.319], ["O", 0.853, 0.4219, 0.7794], ["O", 0.8084, 0.1482, 0.108], ["O", 0.3634, 0.0405, 0.7557], ["Ti", 0.7092, 0.1707, 0.2581], ["O", 0.5673, 0.1902, 0.6818], ["O", 0.995, 0.549, 0.9415], ["Ti", 0.2066, 0.135, 0.1613], ["O", 0.1619, 0.2939, 0.1849], ["O", 0.1213, 0.5863, 0.4765], ["O", 0.8506, 0.1393, 0.3615], ["O", 0.475, 0.951, 0.5516], ["O", 0.8702, 0.8718, 0.4516], ["O", 0.6394, 0.7406, 0.0578], ["O", 0.6936, 0.6371, 0.8308], ["Ta", 0.6969, 0.6381, 0.1747], ["O", 0.2639, 0.1355, 0.3179], ["O", 0.1526, 0.5362, 0.2495], ["Ta", 0.2441, 0.8384, 0.0862], ["O", 0.7465, 0.7244, 0.6049], ["O", 0.511, 0.5858, 0.1737], ["O", 0.2391, 0.0131, 0.5285], ["O", 0.2929, 0.7755, 0.4586], ["O", 0.6651, 0.5372, 0.318], ["O", 0.2508, 0.9022, 0.9141], ["O", 0.7793, 0.4944, 0.5585]]}, "structure_after_r2scan": {"lattice_angstrom": [[11.214, -0.236, 0.019], [-0.236, 11.429, 0.056], [0.019, 0.056, 11.217]], "sites_fractional": [["Ta", 0.2428, 0.403, 0.2685], ["O", 0.301, 0.7138, 0.1905], ["O", 0.0757, 0.3316, 0.8406], ["O", 0.4164, 0.9055, 0.0658], ["Ta", 0.2397, 0.1757, 0.4772], ["Ti", 0.6678, 0.1213, 0.9984], ["Ti", 0.8012, 0.8834, 0.6038], ["Ta", 0.2197, 0.732, 0.8067], ["O", 0.9611, 0.9726, 0.9213], ["O", 0.1748, 0.8619, 0.6874], ["O", 0.089, 0.777, 0.0763], ["Ti", 0.897, 0.223, 0.4832], ["O", 0.0602, 0.7707, 0.849], ["O", 0.85, 0.7635, 0.9476], ["O", 0.3111, 0.4578, 0.0685], ["Ti", 0.7, 0.41, 0.4278], ["Ti", 0.3827, 0.6021, 0.0649], ["O", 0.2897, 0.6949, 0.9619], ["Ta", 0.0206, 0.4816, 0.7962], ["O", 0.9203, 0.3761, 0.4303], ["O", 0.2158, 0.9674, 0.1766], ["O", 0.8969, 0.2182, 0.6721], ["O", 0.0559, 0.1023, 0.1032], ["O", 0.7281, 0.7569, 0.2863], ["O", 0.2195, 0.3404, 0.4199], ["Ta", 0.6181, 0.4958, 0.9161], ["O", 0.3506, 0.5516, 0.3612], ["O", 0.3294, 0.1774, 0.0573], ["Ti", 0.7719, 0.5974, 0.683], ["Ta", 0.0712, 0.2327, 0.7024], ["Ta", 0.918, 0.0164, 0.0743], ["O", 0.0638, 0.185, 0.5225], ["O", 0.4128, 0.366, 0.2458], ["O", 0.9112, 0.9023, 0.1924], ["Ta", 0.3186, 0.8815, 0.5812], ["Ta", 0.5794, 0.0966, 0.5316], ["O", 0.5457, 0.3528, 0.9967], ["Ta", 0.4251, 0.9535, 0.9077], ["O", 0.4096, 0.1862, 0.5357], ["O", 0.3731, 0.3006, 0.8458], ["Ta", 0.9712, 0.5195, 0.5146], ["O", 0.5245, 0.0892, 0.9193], ["O", 0.7197, 0.5172, 0.0454], ["O", 0.4773, 0.5722, 0.933], ["O", 0.7267, 0.2574, 0.5391], ["O", 0.7354, 0.2116, 0.8657], ["Ti", 0.4884, 0.4868, 0.3209], ["O", 0.6024, 0.1115, 0.3709], ["O", 0.5996, 0.1545, 0.1358], ["O", 0.6304, 0.415, 0.7647], ["O", 0.5462, 0.4053, 0.4574], ["O", 0.7286, 0.9675, 0.9932], ["Ti", 0.3895, 0.3207, 0.0085], ["O", 0.7364, 0.8753, 0.7583], ["O", 0.7173, 0.3191, 0.2903], ["Ti", 0.0465, 0.9287, 0.7863], ["Ta", 0.206, 0.6686, 0.3484], ["O", 0.0979, 0.0903, 0.7698], ["O", 0.3602, 0.7717, 0.7084], ["O", 0.7141, 0.0146, 0.5689], ["O", 0.0448, 0.4071, 0.6321], ["O", 0.0785, 0.7616, 0.3174], ["O", 0.5285, 0.8436, 0.8633], ["O", 0.8754, 0.6564, 0.1604], ["O", 0.9432, 0.9255, 0.6678], ["O", 0.1686, 0.5786, 0.7681], ["Ti", 0.9658, 0.6878, 0.02], ["O", 0.2424, 0.2485, 0.6538], ["Ta", 0.6988, 0.8201, 0.9091], ["Ta", 0.7429, 0.2942, 0.7245], ["O", 0.943, 0.6005, 0.6724], ["Ta", 0.3977, 0.1991, 0.7184], ["O", 0.9034, 0.6278, 0.4092], ["Ta", 0.8977, 0.7766, 0.3189], ["O", 0.8511, 0.4202, 0.7837], ["O", 0.8146, 0.1409, 0.1091], ["O", 0.3605, 0.0464, 0.7583], ["Ti", 0.7147, 0.1719, 0.2563], ["O", 0.5702, 0.1932, 0.6876], ["O", 0.9948, 0.5495, 0.9461], ["Ti", 0.2088, 0.1342, 0.1616], ["O", 0.162, 0.2914, 0.1803], ["O", 0.1234, 0.5866, 0.4787], ["O", 0.8524, 0.1391, 0.3617], ["O", 0.4729, 0.9625, 0.5539], ["O", 0.8748, 0.8682, 0.4479], ["O", 0.6359, 0.7389, 0.0564], ["O", 0.6916, 0.6356, 0.8266], ["Ta", 0.6943, 0.6379, 0.1729], ["O", 0.2594, 0.1376, 0.3198], ["O", 0.1482, 0.5347, 0.2522], ["Ta", 0.248, 0.8408, 0.0878], ["O", 0.7485, 0.7213, 0.598], ["O", 0.5095, 0.5867, 0.1757], ["O", 0.2361, 0.0161, 0.5286], ["O", 0.2949, 0.78, 0.4553], ["O", 0.6652, 0.5318, 0.3166], ["O", 0.2499, 0.9016, 0.9145], ["O", 0.7743, 0.4851, 0.563]]}, "run_times": ["r²SCAN and HSE06 on the channel's crystal in our DFT code (8 atoms): 46 s on 16 vCPUs (Intel Xeon).", "melt, quench and vibrations of the glass with PET-MAD, 6 runs (99 atoms): 1,526 to 2,087 s each on 4 vCPUs (AMD EPYC).", "r²SCAN relaxation of the glass in our DFT code, 6 runs (99 atoms): 142 to 1,364 s each on 16 vCPUs (AMD EPYC, Intel Xeon).", "levels of the glass in our DFT code, once with HSE06 and twice with dielectric-dependent PBE0, 6 runs (99 atoms): 264 to 452 s each on 16 vCPUs (AMD EPYC, Intel Xeon).", "melt and quench of the insulator on the channel with PET-MAD, 10 runs (232 atoms): 645 to 1,286 s each on 16 vCPUs (AMD EPYC, Intel Xeon).", "r²SCAN relaxation of the stack in our DFT code, 10 runs (232 atoms): 216 to 870 s each on 16 vCPUs (AMD EPYC, Intel Xeon)."]}